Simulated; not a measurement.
{"material": "amorphous C₅₈H₄₂ at 2.461 g/cm³", "family": "covalent amorphous films", "design": {"base": "C", "second": "H", "second_percent": 42, "third": null, "third_percent": 0, "fourth": null, "fourth_percent": 0, "packing": 100}, "nominal_atomic_percent": {"C": 58.0, "H": 42.0}, "method": "Learned potentials (NEPs) cooled 6 melts of about 143 atoms (starting temperature 4000 K) at 8.8 K/ps, at the design's density. Of several coolings of each, the amorphous one of lowest energy was annealed by the learned potential PET-MAD. The amorphous ones were 6 from NEP89. r²SCAN+rVV10 then relaxed each glass's atoms at 0 K. Springs hindered gas molecules from forming while it was hot, and where there is Si they also hinder any O from bonding to C or H. The density is an input. So fast a quench leaves far more dangling bonds than a real film has, and the composition may really crystallise or unmix. VASP then calculated the cells in r²SCAN+rVV10 at one k-point, without spin. A learned potential proposes how the ions follow a strain or a field, and directions in which it slides are pinned. That can leave one cell's modulus a fifth too high. The moduli are Voigt's averages, an upper bound. Neighbours are counted within 0.4 Å of the sum of their covalent radii but not across four-membered rings, and their means are over the atoms other than hydrogen. The mean bond length averages each kind of bond's median, and leaves out bonds to hydrogen. The formation energy is from the elements' crystals and molecules, with no correction. The electrons' responses are plain r²SCAN's. The spectrum is of independent electrons on a finer mesh, with the empty bands raised by HSE06's shift. The index is at 633 nm, from ε∞ in a finite field, with that spectrum's dispersion.", "check_against_measurements": {"summary": "Against measurements on deposited films, at their measured densities, this method's mean error, and its root-mean-square error in a change, were: Young's modulus 15% high and 31% (9 cases, and 4 with no value); index 31% high and 76% (10 cases, and 7 with no value); dielectric constant κ 4% low and 23% (13 cases, and 1 with no value). Over amorphous materials of all sorts, they were 1% high and 2% for 50 bond lengths, and 1% high and 13% for 53 coordination numbers. The index did no better than predicting no change. No formation energy or thermal conductivity was compared.", "properties": {"Young's modulus": {"bar": "missed, with an error in a change of 31%, against a bar of 22% and 143% for predicting no change", "least_change_taken_as_resolved": "37%"}, "dielectric constant κ": {"bar": "missed, with an error in a change of 23%, against a bar of 15% and 40% for predicting no change", "least_change_taken_as_resolved": "27%"}, "mean bond length": {"bar": "missed, with an error in a change of 2.7% among films, against a bar of 2% and 22% for predicting no change", "least_change_taken_as_resolved": "4%"}, "mean coordination number": {"bar": "missed, with an error in a change of 13% (15% among films), against a bar of 10% and 69% for predicting no change", "least_change_taken_as_resolved": "17%"}}, "failed": {"refractive index": "an error in a change of 76%, against a bar of 3.5% and 18% for predicting no change"}}, "density_g_per_cm3": {"mean": 2.461, "standard_error": 0.0, "cells": 6}, "youngs_modulus_gpa": {"mean": 373.828, "standard_error": 9.263, "cells": 6}, "mean_coordination": {"mean": 3.718, "standard_error": 0.014, "cells": 6}, "mean_bond_length_angstrom": {"mean": 1.493, "standard_error": 0.004, "cells": 6}, "formation_energy_ev_per_atom": {"mean": 0.254, "standard_error": 0.01, "cells": 6}, "pressure_gpa": {"mean": 30.556, "standard_error": 1.33, "cells": 6}, "neighbours": {"C": {"C": {"number": 2.994, "median_distance_angstrom": 1.493}, "H": {"number": 0.724, "median_distance_angstrom": 1.078}}, "H": {"C": {"number": 1.0, "median_distance_angstrom": 1.078}}}, "notes_on_the_results": {"remarks": ["Cell 1 gave no response to a field. Its gap in r²SCAN is under 0.25 eV, which is too narrow for a finite field.", "Cell 2 gave no response to a field. Its gap in r²SCAN is under 0.25 eV, which is too narrow for a finite field.", "Cell 3 gave no response to a field. Its gap in r²SCAN is under 0.25 eV, which is too narrow for a finite field.", "Cell 4 gave no response to a field. Its gap in r²SCAN is under 0.25 eV, which is too narrow for a finite field.", "HSE06's highest filled and lowest empty levels at Γ, which may be a defect's, lie 0.31, 0.44, 0.51, 0.53 eV apart in the cells. It puts the six levels on each side of the gap 0.77 eV further apart, on average, than r²SCAN does."]}, "run_times": ["melt and quenches on learned NEPs in LAMMPS, and an anneal on PET-MAD-S 1.6, 6 runs (142 to 143 atoms): 6,024 to 6,306 s each on 4 vCPUs (Intel Xeon).", "r²SCAN+rVV10 relaxation in VASP, 6 runs (142 to 143 atoms): 471 to 1,743 s each on 16 vCPUs (AMD EPYC, Intel Xeon).", "a step, with no result, 4 runs: 52 to 268 s each on 16 vCPUs (Intel Xeon).", "r²SCAN+rVV10 elastic constants in VASP, 6 runs (142 to 143 atoms): 615 to 1,485 s each on 16 vCPUs (AMD EPYC, Intel Xeon).", "HSE06 levels in VASP, 4 runs (143 atoms): 356 to 544 s each on 16 vCPUs (AMD EPYC, Intel Xeon).", "r²SCAN optical spectrum in VASP, 4 runs (143 atoms): 432 to 1,218 s each on 16 vCPUs (AMD EPYC, Intel Xeon)."]}